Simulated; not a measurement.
{"formula": "FeCoIr4", "space_group": "Cmc2_1", "property": "magnetic ground state among collinear orders", "method": {"name": "r²SCAN", "program": "dft", "known_error": "On metals of V to Ni other than oxides and halides in our tests, it told rightly whether a magnet has a net moment or is an antiferromagnet in 82 of 96, made strong magnets' net moments 14% too large on average, and gave moments to 13 of 22 that have no magnetic order. Its competing phases and elements may have used any of our builds. Put on one zero, their energies agreed within 0.13 meV per atom in nine of ten, but about one magnetic run in fifty ended in another state."}, "notes": ["The moments are spins alone, and a site's is that within a sphere whose radius is about 0.4 of its atom's shortest bond.", "A label such as Ir1 counts that element's sites, in the structure's order.", "The values with spin–orbit coupling rest on a further run, with no atom moved and the spins started along c. All the others leave it out.", "r²SCAN puts the magnetic metals Cr, Fe and Co too low in energy beside many of their compounds, so one that has been made can seem unstable, most of all where that element is among its competing phases.", "Plain r²SCAN's moments in the antiferromagnetic metals that we tested were about right where the measured ones are large, but 1 to 2 μB too high where those are about 2 μB or less. Plain r²SCAN also gives moments, small or large, to many metals that have no magnetic order."], "caution": "Some of these results are doubtful; see the notes after them.", "structure": {"cell": {"a": 3.774, "b": 11.225, "c": 7.6}, "sites": [["Fe", "4a", 0, 0.1643, 0], ["Co", "4a", 0, 0.3363, 0.2475], ["Ir", "4a", 0, 0.0008, 0.7529], ["Ir", "4a", 0, 0.1711, 0.5033], ["Ir", "4a", 0, 0.33, 0.7553], ["Ir", "4a", 0, 0.4987, 0.5015]], "relaxed_in": "r²SCAN", "starting_structure": "a calculated one from the Alexandria database"}, "values": {"magnetic_order": "antiferromagnetic", "kind_of_order_is_decided_in_this_method": true, "net_moment_μB_per_formula_unit": 0.0, "site_moments_μB": {"Fe": [3.1, -3.1], "Co": [1.87, -1.87], "Ir1": [0.07, -0.07], "Ir2": [0.19, -0.19], "Ir3": [0.11, -0.11], "Ir4": [0.03, -0.03]}, "with_spin_orbit": {"sizes_of_spin_moments_μB": {"Fe": 3.08, "Co": 1.84, "Ir": {"from": 0.04, "to": 0.18}}}, "without_it_on_the_same_k_points": {"sizes_of_spin_moments_μB": {"Fe": 3.1, "Co": 1.87, "Ir": {"from": 0.04, "to": 0.19}}}, "list_of_orders": [{"order": "the ground state's order (spins opposed in none of the Co–Fe pairs at 2.64 Å, none at 2.71 Å, all at 4.57 Å, none at 4.61 Å and none of the Fe–Fe pairs at 4.64 Å)", "energy_meV_per_magnetic_atom": -68}, {"order": "spins opposed in all of the Co–Fe pairs at 2.64 Å, none at 2.71 Å, all at 4.57 Å, all at 4.61 Å and all of the Fe–Fe pairs at 4.64 Å", "energy_meV_per_magnetic_atom": -51}, {"order": "spins opposed in none of the Co–Fe pairs at 2.64 Å, all at 2.71 Å, none at 4.57 Å, none at 4.61 Å and all of the Fe–Fe pairs at 4.64 Å", "energy_meV_per_magnetic_atom": -28}, {"order": "parallel spins", "energy_meV_per_magnetic_atom": 0}, {"order": "Co opposed to Fe (spins opposed in all of the Co–Fe pairs at 2.64 Å, all at 2.71 Å, all at 4.57 Å, all at 4.61 Å and none of the Fe–Fe pairs at 4.64 Å)", "energy_meV_per_magnetic_atom": 25}]}, "ground_state": {"method": "r²SCAN", "program": "dft", "energy_above_hull_meV_per_atom": 76}, "notes_on_the_results": {"notes": ["By their coarse meshes of k-points, the list's energies can be several meV off.", "Spins are parallel out to 3.77 Å, and opposed in all of the Co–Fe pairs at 4.54 Å and in none at 4.64 Å. The spins form (010) layers 1.9 to 3.7 Å apart, two up and two down.", "This is the lowest state found from 15 collinear starts. The list's distances and energies, per Fe or Co atom, are from rougher runs with fewer k-points, on the structure relaxed from parallel spins. With the two compared states relaxed and with the full k-points, this state lies 74 meV per Fe or Co atom below parallel spins. The list leaves out further states, from −15.5 up."]}}